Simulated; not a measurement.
{"formula": "Ba2CrO4", "space_group": "P2_1/m", "property": "band gap", "method": {"name": "HSE06, without phonons or spin–orbit coupling", "program": "dft", "known_error": "In our tests on 44 magnetic insulators of 3d metals, HSE06 missed the measured gap, mostly an edge of absorption, by 0.7 eV on average, and was usually too wide."}, "notes": ["Excitations within a partly filled d shell can absorb light far below this gap.", "Coordinates of k are in the reciprocal axes of the conventional cell.", "The remaining notes are on the crystal's structure and ground state.", "r²SCAN+U can choose the wrong magnetic order, or give one to a crystal that really has none."], "caution": "The crystal's structure or ground state is in some doubt; see the notes after the results.", "structure": {"cell": {"a": 5.534, "b": 5.999, "c": 7.559, "beta": 106.63}, "sites": [["Ba", "2e", 0.1264, 0.25, 0.1155], ["Ba", "2e", 0.7939, 0.25, 0.5021], ["Cr", "2e", 0.3773, 0.25, 0.7445], ["O", "2e", 0.3015, 0.25, 0.4925], ["O", "2e", 0.7078, 0.25, 0.8279], ["O", "4f", 0.2093, 0.0178, 0.7893]], "relaxed_in": "r²SCAN+U (U = 1 eV on Cr)", "starting_structure": "a calculated one from the Alexandria database"}, "values": {"band_gap_eV": 3.46, "gap_type": "indirect, but nearly direct", "valence_top_at": "zone-boundary point k = (0.5, 0.5, 0)", "conduction_bottom_at": "zone-boundary point k = (0.5, 0.5, −0.5)", "least_direct_gap_eV": 3.48, "least_direct_gap_at": "zone-boundary point k = (0.5, 0.5, −0.5)", "sizes_of_the_largest_moments_within_atomic_spheres_μB": {"Cr": 1.51}}, "ground_state": {"method": "r²SCAN+U", "program": "dft", "energy_above_hull_meV_per_atom": 76, "band_gap_eV": 1.91, "magnetic_order": "antiferromagnetic", "kind_of_order_is_decided_in_this_method": false}, "notes_on_the_results": {"notes": ["The remaining notes are on the crystal's structure and ground state.", "The crystal lies 76 meV per atom above another structure of this formula, one from the Materials Project in space group Pnma.", "The magnetic order is undecided, since the lowest states are too close to rank with confidence.", "The gap depends on the order: in r²SCAN+U and on the same k-points, another state, with a net moment of 2.0 μB per formula unit, has a gap that is 0.11 eV narrower."]}, "run_times": {"this_property": ["HSE06 single point with band energies (14 atoms, 30 k-points, bands at 6 k-points, spin-polarised): 52 s on 16 vCPUs (Intel Xeon)."]}}